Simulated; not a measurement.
{"formula": "IrV3O9", "space_group": "C2/c", "property": "effective masses", "method": {"name": "r²SCAN+U without spin–orbit coupling or phonons, as the bare bands' conductivity masses, averaged over each edge's carriers at 300 K", "program": "The DFT code and BoltzTraP2 26.3.1", "known_error": "We have no test on the edges of a gap that may lie between d levels, whose masses depend strongly on the functional and the U."}, "notes": ["A carrier's mass is the harmonic mean over directions.", "The distance to the next band is the least at one k-point, among the states within 0.1 eV of the edge.", "Spin–orbit coupling on its heavy atoms can change the masses markedly.", "Coordinates of k are in the reciprocal axes of the conventional cell.", "The remaining notes are on the crystal's structure and ground state.", "In our tests on oxides, the gap in r²SCAN with a U missed measured ones by 0.5 eV on average, and was about as often too wide as too narrow."], "caution": "Some of these results are doubtful; see the notes after them.", "structure": {"cell": {"a": 14.066, "b": 6.984, "c": 10.05, "beta": 125.99}, "sites": [["Ir", "4c", 0.25, 0.25, 0], ["V", "4e", 0, 0.4751, 0.25], ["V", "8f", 0.1223, 0.1002, 0.1815], ["O", "4a", 0, 0, 0], ["O", "8f", 0.0734, 0.3271, 0.1958], ["O", "8f", 0.1023, 0.3916, 0.9099], ["O", "8f", 0.1619, 0.0391, 0.8421], ["O", "8f", 0.2319, 0.1254, 0.1618]], "relaxed_in": "r²SCAN+U (U = 1 eV on V)", "starting_structure": "a calculated one from the Alexandria database"}, "values": {"electron_mass_mₑ": 2.7, "electron_masses_by_direction_mₑ": {"along [10−1]": 1.6, "along b": 3.2, "at 22° from [101]": 5.2}, "electron_density_of_states_mass_mₑ": 2.8, "effective_density_of_conduction_states_at_300_K_per_cm3": 1.2e+20, "conduction_bottom_at": "Γ", "distance_to_the_next_conduction_band_eV": 0.03, "hole_mass_mₑ": 2.3, "hole_masses_by_direction_mₑ": {"at 5° from the normal to the bc plane": 1.1, "along b": 3.2, "at 5° from c": 9.5}, "hole_density_of_states_mass_mₑ": 4.5, "effective_density_of_valence_states_at_300_K_per_cm3": 2.4e+20, "valence_top_at": "zone-boundary point k = (0.5, 0.5, −0.5)", "distance_to_the_next_valence_band_eV": 0.07}, "ground_state": {"method": "r²SCAN+U", "program": "dft", "energy_above_hull_meV_per_atom": 17, "magnetic_order": "none"}, "notes_on_the_results": {"notes": ["The gap of these bands, 0.79 eV, is well under HSE06's with spin–orbit coupling, 1.58, so their edges may be other states than the real ones, or have other shapes."]}, "run_times": {"this_property": ["r²SCAN+U single point with band energies, 5 runs (26 atoms, 108 k-points): from 25 s (bands at 44 k-points) to 58 s (bands at 286 k-points) on 16 vCPUs (AMD EPYC), summing to 3.5 min.", "BoltzTraP2, band interpolation and Boltzmann transport (26 atoms, 7 bands, 557 irreducible k-points): 5 s on 4 vCPUs (AMD EPYC).", "Together these used 57 vCPU-minutes."]}}